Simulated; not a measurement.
{"formula": "TaVRhIr", "space_group": "I-4m2", "property": "magnetic ordering temperature, exchange couplings and magnons", "method": {"name": "r²SCAN linear response, with a classical Monte Carlo", "program": "The DFT code and UppASD 6.0.2"}, "notes": ["The spins are turned slightly, with all the electrons free to relax, and the energy is mapped on E = −Σ J e·e over pairs of unit vectors, so a positive J favours parallel spins.", "The Curie–Weiss temperature is much rougher than an ordering temperature, and can have the wrong sign where couplings compete.", "A coupling's neighbours are the number of such pairs that an atom of its first site has, on average.", "The values leave out spin–orbit coupling.", "The remaining notes are on the crystal's structure and ground state.", "r²SCAN can give a metal moments that are too large, or that the real one lacks, and can choose the wrong order."], "caution": "Some of these results are doubtful; see the notes after them.", "structure": {"cell": {"a": 4, "c": 7.423}, "sites": [["Ta", "2a", 0, 0, 0], ["V", "2b", 0, 0, 0.5], ["Rh", "2c", 0, 0.5, 0.25], ["Ir", "2d", 0, 0.5, 0.75]], "relaxed_in": "r²SCAN", "starting_structure": "a calculated one from the Alexandria database"}, "values": {"neel_temperature_K": 205, "mean_field_temperature_K": 324, "curie_weiss_temperature_K": -412, "model_keeps_the_order": true, "magnon_bandwidth_meV": 122, "fastest_magnon_speed_km_per_s": 68, "mean_spins_with_what_they_induce_μB": {"V": 1.7}, "chief_couplings": [{"pair": "V–V", "distance_Å": 4.0, "neighbours": 2, "spins": "opposed", "J_meV": -6.0}, {"pair": "V–V", "distance_Å": 4.0, "neighbours": 2, "spins": "parallel", "J_meV": -1.8}, {"pair": "V–V", "distance_Å": 4.67, "neighbours": 8, "spins": "half opposed", "J_meV": -1.9}, {"pair": "V–V", "distance_Å": 5.66, "neighbours": 4, "spins": "opposed", "J_meV": -20.3}, {"pair": "V–V", "distance_Å": 7.33, "neighbours": 16, "spins": "half opposed", "J_meV": {"from": 0.7, "to": 1.1}}, {"pair": "V–V", "distance_Å": 7.42, "neighbours": 2, "spins": "opposed", "J_meV": -1.8}, {"pair": "V–V", "distance_Å": 8.0, "neighbours": 2, "spins": "parallel", "J_meV": -3.2}, {"pair": "V–V", "distance_Å": 8.0, "neighbours": 2, "spins": "parallel", "J_meV": -1.0}, {"pair": "V–V", "distance_Å": 11.31, "neighbours": 4, "spins": "parallel", "J_meV": 1.8}]}, "ground_state": {"method": "r²SCAN", "program": "dft", "energy_above_hull_meV_per_atom": 44, "magnetic_order": "antiferromagnetic"}, "notes_on_the_results": {"notes": ["In this calculation it is a metal.", "All of one atom's couplings add up to: V +93.3 meV. In such a sum each counts as positive where it favours this order. The model fades them out between 12 and 24 Å, and each sum is of the faded ones, though the chief couplings are given whole. Pairs that the crystal's symmetry relates have different couplings in this order, which no Heisenberg model on a rigid lattice would give. One cause may be that the order strains the cell, so that the pairs' lengths differ from those listed by up to 0.03 Å. The couplings are therefore averaged, and then add up to: V +83.7 meV. In the model, parallel spins lie 95 meV per spin above this order, with the structure held.", "In the model this order is stable against every small turn, so no spiral, canting or other order lies lower. That is for the averaged couplings. With those that were calculated, a small turn lowers this order's energy. But the DFT code, with all the couplings that its k-mesh gives and none faded out, warned that the order is unstable. So it is doubtful that the order holds, though the model keeps it.", "Couplings that oppose this order cancel 34% of those that favour it. The Monte Carlo's figure is sensitive to errors in that share.", "The magnons are from linear spin-wave theory without anisotropy. The long waves' speed in the slowest direction couldn't be settled. The higher magnons would be broadened by the electrons' spin flips.", "The response is on a k-mesh of 768 points, with a smearing of 0.1 eV.", "A metal's distant couplings converge slowly. In our test on 142 metals of up to 16 atoms, by the force theorem, a k-mesh 1.5 times as fine, with the couplings faded out by 36 Å, changed the mean-field temperature by a median 1%. It changed those stiffnesses and magnon speeds that we would give as values by a median 3%, and one in ten by over 14%, and it reversed the order's stability against small turns in 9 of the metals.", "The remaining notes are on the crystal's structure and ground state.", "In its magnetic order, a distortion strains the crystal by up to 0.4%, which is averaged out in the structure that is given."]}, "run_times": {"this_property": ["r²SCAN single point (8 atoms, 144 k-points, spin-polarised, light settings): 20 s on 4 vCPUs (Intel Xeon).", "r²SCAN single point with exchange couplings (8 atoms, 768 k-points, spin-polarised): 17 min on 16 vCPUs (Intel Xeon).", "UppASD, classical Heisenberg Monte Carlo temperature scan with the model's ground state and spin waves (2 spins and 980 couplings per cell, supercells of some thousands of spins): 6.9 min on 2 vCPUs (AMD EPYC).", "Together these used 4.7 vCPU-hours."]}}